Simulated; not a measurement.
{"formula": "CuGaS2", "space_group": "I-42d", "property": "relaxed structure and ground state", "method": {"name": "HSEsol", "program": "dft", "in_general": "The crystal is relaxed with density functional theory in a plane-wave PAW code, using HSEsol, a hybrid of PBEsol with a quarter of exact exchange at short range, with spin. DFT starts from a learned potential's guess (PET-MAD or PET-OMat) where that lies near the starting structure, and from the starting structure too where the guess goes far. A few collinear magnetic orders are tried wherever a moment survives, and the relaxation keeps the starting symmetry unless such an order lowers it. All this is at 0 K, for perfectly ordered crystals, without zero-point energy, spin–orbit coupling, a Hubbard U or long-range dispersion forces. Here r²SCAN relaxes each crystal first and searches its magnetic orders. HSEsol then relaxes it again on a coarser k-mesh, and its energy is corrected to the usual mesh by the change that r²SCAN shows between the two. In HSE06, where we tested it, that leaves an error of about 2 meV per atom in an insulator, and up to 20 in a metal. Where both functionals give a crystal no moments and a gap of over 0.15 eV, and r²SCAN shows that the coarser mesh displaces its structure, that is corrected in the same way.", "caveats": ["HSEsol keeps HSE06's screening length, which HSE06's authors chose partly by its agreement with 13 solids' measured band gaps, and this crystal may have been among them."]}, "structure": {"cell": {"a": 5.297, "c": 10.439}, "sites": [["Cu", "4a", 0, 0, 0], ["Ga", "4b", 0, 0, 0.5], ["S", "8d", 0.2526, 0.25, 0.125]], "relaxed_in": "HSEsol", "starting_structure": "a measured one from the Crystallography Open Database", "before_relaxation": {"space_group": "I-42d", "cell": {"a": 5.347, "c": 10.474}, "sites": [["Cu", "4a", 0, 0, 0], ["Ga", "4b", 0, 0, 0.5], ["S", "8d", 0.2538, 0.25, 0.125]]}}, "values": {"volume_Å3_per_atom": 18.31, "density_g_per_cm3": 4.48, "formation_energy_eV_per_atom": -0.755, "band_gap_eV": 2.2, "least_direct_gap_eV": 2.2, "magnetic_order": "none"}, "measured": ["Measured at an unlisted temperature: a = 5.347 Å and c = 10.474 Å (Abrahams and Bernstein, The Journal of Chemical Physics, 1973; COD 9009886). The relaxed volume is 2.2% smaller. In the measured cell, the relaxed fractional coordinates put every atom within 0.01 Å of its measured place."], "notes_on_the_results": {"notes": ["Relaxed CuGaS₂: space group I-42d, 8 atoms in the primitive cell, 18.31 Å³ per atom, 4.48 g/cm³", "Neighbours: Cu has 4 S at 2.29 Å [CuS₄ tetrahedron]. Ga has 4 S at 2.27 Å [GaS₄ tetrahedron]. S has 2 Ga at 2.27 Å and 2 Cu at 2.29 Å. The shortest Cu–Cu distance is 3.72 Å, Cu–Ga 3.72 Å and Ga–Ga 3.72 Å.", "Formation energy: −0.755 eV per atom, from fcc Cu (space group Fm-3m), α-Ga (space group Cmce) and orthorhombic S₈ (space group Fddd).", "Magnetism: no moments.", "r²SCAN had relaxed the crystal to 18.59 Å³ per atom.", "Band gap (HSEsol): 2.20 eV, direct, at Γ. On this structure r²SCAN's gap is 1.39 eV, and direct."]}, "run_times": {"this_calculation": ["r²SCAN single point, 4 runs (8 atoms): from 2 s (32 k-points) to 11 s (75 k-points, spin-polarised) on 4 vCPUs, summing to 26 s.", "r²SCAN relaxation (8 atoms, 75 k-points, 4 steps): 11 s on 4 vCPUs (Intel Xeon 6975P-C).", "HSEsol relaxation (8 atoms, 32 k-points, 4 steps): 67 s on 16 vCPUs (Intel Xeon).", "r²SCAN single point with band energies, 2 runs (8 atoms, 75 k-points): 4 s (bands at 3 k-points) and 10 s (bands at 61 k-points) on 4 vCPUs.", "HSEsol single point (8 atoms, 5×5×5 k-mesh): 24 s on 16 vCPUs (Intel Xeon).", "Together these used 28 vCPU-minutes."]}}